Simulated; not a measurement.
{"formula": "InSb", "space_group": "F-43m", "property": "the optical frequencies, with the atoms that move in each", "method": {"name": "lattice dynamics at Γ, starting from the crystal as relaxed in rev-vdW-DF2", "program": "VASP 6.6.1", "run_in": "rev-vdW-DF2", "as_run": ["VASP calculated the vibrations at Γ from displacements in rev-vdW-DF2, for the relaxed crystal."], "in_general": "The harmonic frequencies at the zone centre of the primitive cell are calculated in the ground state's own method and magnetic order, for a metal or an insulator. They leave out the longitudinal shift, anharmonicity and the rest of the zone, so they can't show that a crystal is stable. Against 15 or more crystals' measurements, r²SCAN's and HSE06's highest frequency was typically 2 or 3% off, more if soft. Our DFT code gives the force constants, or VASP the forces on displaced atoms, from which our own scripts take them. The scripts impose the crystal's symmetry and the acoustic sum rule, and find the modes."}, "notes": ["VASP calculated the vibrations at Γ from displacements in rev-vdW-DF2, for the relaxed crystal."], "values": {"lowest_optical_vibration_at_Γ_in_cm⁻¹": 168, "highest_vibration_at_Γ_without_the_longitudinal_shift_in_cm⁻¹": 168}, "structure": {"cell": {"a": 6.586}, "sites": [["In", "4a", 0, 0, 0], ["Sb", "4c", 0.25, 0.25, 0.25]], "relaxed_in": "rev-vdW-DF2", "starting_structure": "a measured one from the Crystallography Open Database"}, "notes_on_the_results": {"notes": ["Optical vibrations at Γ in cm⁻¹: 168 (×3). Its kinetic energy is 51% In and 49% Sb.", "Each element's frequency in cm⁻¹, if one of its atoms moved in every primitive cell, all in step, with the other atoms held, as a root mean square over sites and directions: In 121 and Sb 117. The root mean square of all the frequencies at Γ, with the three acoustic ones as zero, is 119 cm⁻¹."]}, "run_times": {"this_calculation": ["VASP, rev-vdW-DF2 forces in one displaced cell for Γ phonons, 2 runs (2 atoms, 14×14×14 k-mesh): 1.8 to 1.9 min each on 16 vCPUs."]}}